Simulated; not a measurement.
{"formula": "GeSe1.5S0.5", "space_group": "I-42d", "property": "random alloy", "of": {"alloy": "Ge(Se1-xSx)2", "x": 0.25}, "method": {"name": "r²SCAN+rVV10 on a special quasirandom cell of 96 atoms, at 0 K and without the entropy of mixing; the gap is HSE06's without spin–orbit coupling, self-consistent on one k-point, plus what a dense mesh adds in the end members, and with degenerate band edges averaged", "program": "The DFT code, and icet 4.0 for the arrangement", "known_error": "In our tests on 150 semiconductors to which it gave 1 to 4 eV, HSE06 missed the measured gap by 0.3 eV on average, and was up to about 1 eV too narrow in ionic ones; in 15 alloys, mostly of tetrahedral semiconductors, its bowing was 0.2 eV off on average."}, "notes": ["A point with no name holds a band edge of an end member, and in the alloy may lie on a valley's slope.", "The distances are means over each shared site's 2 nearest atoms.", "The formation energy is relative to diamond Ge, trigonal Se and orthorhombic S₈.", "Coordinates of k are in the reciprocal axes of the conventional cell."], "structure": {"cell": {"a": 5.755, "c": 9.465}, "sites": [["Ge", "4a", 0, 0, 0], [{"Se": 0.75, "S": 0.25}, "8d", 0.2437, 0.25, 0.125]], "relaxed_in": "r²SCAN+rVV10", "starting_structure": "one between the relaxed GeSe2 and GeS2, both begun in the structure of GeSe2, which is a calculated one from the Materials Project"}, "values": {"band_gap_eV": 2.55, "band_gap_with_spin_orbit_eV": 2.51, "gap_type": "indirect", "valence_top_at": "Γ", "conduction_bottom_at": "near k = (0, 0, 0.97)", "least_direct_gap_eV": 2.88, "gaps_to_the_conduction_edge_at_other_points_eV": {"near k = (0.23, 0, 1)": 2.71, "zone-boundary point k = (0.5, 0.5, 0)": 2.88}, "bowing_at_this_x_eV": 0.66, "end_members_gaps_in_this_structure_eV": {"GeSe2": 2.37, "GeS2": 3.56}, "mixing_energy_meV_per_atom": 4.1, "interaction_parameter_eV_per_shared_site": 0.033, "formation_energy_eV_per_atom": -0.322, "density_g_per_cm3": 4.39, "volume_Å3_per_atom": 26.12, "volume_above_vegards_law_percent": 0.4, "mean_nearest_neighbour_distances_Å": {"Ge–Se": 2.36, "Ge–S": 2.24}}, "ground_state": {"method": "r²SCAN+rVV10", "program": "dft", "energy_above_hull_meV_per_atom": 4}, "notes_on_the_results": {"notes": ["The gap with spin–orbit coupling is HSE06's, less the 0.04 eV that the coupling takes from r²SCAN+rVV10's gap in this cell.", "The structure is the supercell's average, in GeSe2's symmetry, and the atoms lie up to 0.17 Å from its sites. A learned potential took the relaxation's first steps, and DFT finished it.", "Another structure of this formula, one from OQMD in space group Cm, whose strongest bonds, judged by their lengths, form chains, lies 39 meV per atom above the crystal."]}, "run_times": {"this_property": ["r²SCAN+rVV10 single point, 2 runs (6 atoms): 11 s (75 k-points, spin-polarised) and 11 s (245 k-points) on 4 vCPUs (Intel Xeon 6975P-C).", "r²SCAN+rVV10 relaxation (6 atoms, 75 k-points, 7 steps): 14 s on 4 vCPUs (Intel Xeon Platinum 8488C).", "r²SCAN+rVV10 single point with band energies, 3 runs (6 atoms, 75 k-points): from 5 s (bands at 6 k-points) to 13 s (bands at 29 k-points) on 4 vCPUs (Intel Xeon), summing to 28 s.", "The learned potential PET-MAD, first guess at the structure, which DFT may not use (6 atoms): 13 s on 4 vCPUs (AMD EPYC).", "r²SCAN+rVV10 single point, 5 runs (6 atoms): from 6 s (75 k-points, spin-polarised) to 10 s (128 k-points) on 4 vCPUs (AMD EPYC), summing to 38 s.", "r²SCAN+rVV10 relaxation, 2 runs (6 atoms, 75 k-points, 6 steps): 11 s each on 4 vCPUs (AMD EPYC).", "r²SCAN+rVV10 relaxation (96 atoms, 2×2×2 k-mesh, 6 steps): 3.1 min on 16 vCPUs (AMD EPYC).", "r²SCAN+rVV10 single point with band energies, 5 runs (6 atoms): from 5 s (75 k-points, bands at 18 k-points) to 9 s (75 k-points, bands at 61 k-points) on 4 vCPUs (AMD EPYC), summing to 32 s.", "r²SCAN+rVV10 single point with band energies (96 atoms, 1 k-point, bands at 15 k-points): 2.6 min on 16 vCPUs (AMD EPYC).", "The learned potential PET-MAD, relaxations of the shaken end members, with the choice of their supercell (96 atoms): 49 s on 4 vCPUs (AMD EPYC).", "HSE06 single point with band energies, 4 runs (6 atoms, bands at 6 k-points): from 10 s to 26 s (both of those: 75 k-points) on 16 vCPUs (AMD EPYC), summing to 68 s.", "icet and the learned potential PET-MAD, search for a special quasirandom structure, and its relaxation to start DFT from (96 atoms): 46 s on 4 vCPUs (AMD EPYC).", "r²SCAN+rVV10+SOC single point with band energies, 2 runs (6 atoms, 16 k-points, bands at 6 k-points): 10 to 14 s each on 4 vCPUs (AMD EPYC).", "r²SCAN+rVV10+SOC single point with band energies (96 atoms, 1 k-point, bands at 2 k-points): 3.0 min on 16 vCPUs (AMD EPYC).", "HSE06 single point with unfolded bands (96 atoms, 1 k-point, bands at 6 k-points): 50 min on 32 vCPUs (AMD EPYC).", "Together these used 30 vCPU-hours.", "Its runs, timed or not, include those on its pure end members."]}}